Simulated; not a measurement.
{"formula": "Sr2CaAg9", "space_group": "R-3m", "property": "plasma frequency and Fermi velocity", "method": {"name": "r²SCAN", "program": "The DFT code and BoltzTraP2 26.3.1", "known_error": "In our tests on 28 metals, its plasma frequencies missed the measured ones by 13% in the median and were mostly too high, most of all in the magnets Fe and FeSn, at 1.7 and 2.6 times the measured."}, "notes": ["BoltzTraP2 interpolated the bands from 12546 irreducible k-points. The sums over the Fermi surface are at 300 K, without spin–orbit coupling. The plasma frequency is Drude's, unscreened. All electrons are taken to have one mean free path λ, which isn't calculated. Correlations that make electrons heavier are left out."], "structure": {"cell": {"a": 5.722, "c": 28.262}, "sites": [["Sr", "6c", 0, 0, 0.1394], ["Ca", "3a", 0, 0, 0], ["Ag", "3b", 0, 0, 0.5], ["Ag", "6c", 0, 0, 0.3328], ["Ag", "18h", 0.1665, 0.8335, 0.2518]], "relaxed_in": "r²SCAN", "starting_structure": "a calculated one from the Alexandria database"}, "values": {"plasma_frequency_eV": 4.02, "rms_fermi_velocity_1e5_m_per_s": 6.06, "resistivity_times_mean_free_path_1e-16_ohm_m2": 20.9, "lowest_plasma_frequency_eV": 3.82, "highest_plasma_frequency_eV": 4.4, "resistivity_times_mean_free_path_along_best_axis_1e-16_ohm_m2": 19.4, "resistivity_times_mean_free_path_along_worst_axis_1e-16_ohm_m2": 21.8}, "ground_state": {"method": "r²SCAN", "program": "dft", "energy_above_hull_meV_per_atom": 42, "magnetic_order": "none"}, "notes_on_the_results": {"notes": ["The plasma frequency is 3.82 eV in the ab plane and 4.40 along c, with a root mean square of 4.02. On their own k-mesh, these sums have 0.38 states per eV and atom at the Fermi level.", "The resistivity times λ is 21.8 × 10⁻¹⁶ Ω m² in the ab plane and 19.4 along c, with a harmonic mean of 20.9."]}, "run_times": {"this_property": ["r²SCAN single point with band energies (12 atoms, 196 k-points, bands at 35 k-points): 17 s on 4 vCPUs (AMD EPYC).", "r²SCAN single point with band energies, 35 runs (12 atoms, 196 k-points): from 17 s (bands at 98 k-points) to 72 s (bands at 723 k-points) on 16 vCPUs, summing to 21 min.", "BoltzTraP2, band interpolation and Boltzmann transport, 5 runs (12 atoms): from 7 s (7 bands, 35 irreducible k-points) to 24 s (8 bands, 1,513 irreducible k-points) on 4 vCPUs (AMD EPYC), summing to 58 s.", "BoltzTraP2, band interpolation and Boltzmann transport, 2 runs (12 atoms, 8 bands): 99 s (4,336 irreducible k-points) and 13 min (12,546 irreducible k-points) on 32 vCPUs.", "Together these used 13 vCPU-hours."]}}